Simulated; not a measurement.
{"formula": "Ni2VSn", "space_group": "C2/m", "property": "Mössbauer parameters", "of": {"nucleus": "119Sn"}, "method": {"name": "r²SCAN", "program": "dft", "known_error": "In our tests its isomer shifts missed 27 measured ones by 0.12 mm/s on average, and its splittings were typically a quarter off, and too large for tin(II)."}, "notes": ["The parameters are for atoms at rest. Velocities are for the γ ray of 23.87 keV. The splitting has the sign of eQVzz, for the excited level's tabulated quadrupole moment Q of −132 mb (Stone, IAEA, INDC(NDS)-0833, 2021). A site's number counts its element's sites in the structure's order.", "The hyperfine field rests on the calculated magnetic order, leaves out its orbital and dipolar parts, and isn't given as a value. At Sb in Pd₂MnSb it was 15% too large (Phys. Rev. C 13, OSTI 7362589).", "The isomer shift is against CaSnO₃ or SnO₂, from the density at the nucleus by a straight line that is fitted to the measured shifts of 27 sites. How well it ranks similar crystals hasn't been tested.", "Spin–orbit coupling is left out, which can move the gradients at and beside Sn. In our tests it moved some heavy elements' by next to nothing, and Bi's in Bi₂Se₃ by over half.", "The gradients are those of the magnetic state, whose order, uneven filling of the orbitals or slight distortion can give a site a gradient or an asymmetry that the structure's symmetry forbids.", "The remaining notes are on the crystal's structure and ground state.", "r²SCAN can give a metal moments that are too large, or that the real one lacks, and can choose the wrong order."], "values": {"sites": {"Sn1": {"isomer_shift_mm_per_s": 1.18, "quadrupole_splitting_mm_per_s": -0.38, "Vzz_1e21_V_per_m2": 4.53, "asymmetry": 0.31, "Vzz_axis": "at 57° to its shortest bond (to Ni)", "contact_hyperfine_field_T": null}, "Sn2": {"isomer_shift_mm_per_s": 1.19, "quadrupole_splitting_mm_per_s": -0.21, "Vzz_1e21_V_per_m2": 2.5, "asymmetry": 0.17, "Vzz_axis": "at 52° to its shortest bond (to Ni)", "contact_hyperfine_field_T": null}}, "mean_isomer_shift_mm_per_s": 1.18}, "structure": {"cell": {"a": 7.55, "b": 4.149, "c": 7.574, "beta": 113.27}, "sites": [["Ni", "4i", 0.1224, 0, 0.3716], ["Ni", "4i", 0.3746, 0, 0.1251], ["V", "4i", 0.2513, 0, 0.7503], ["Sn", "2a", 0, 0, 0], ["Sn", "2d", 0, 0.5, 0.5]], "relaxed_in": "r²SCAN", "starting_structure": "a measured one from the Crystallography Open Database"}, "ground_state": {"method": "r²SCAN", "program": "dft", "energy_above_hull_meV_per_atom": 84, "magnetic_order": "antiferromagnetic"}, "notes_on_the_results": {"notes": ["At Sn1 the calculation gives a contact hyperfine field of size 12.7 T.", "At Sn2 the calculation gives a contact hyperfine field of zero.", "By Löwdin's projections, Sn1's valence shell holds 1.37 s and 3.37 p electrons, of which the p orbital along the axis of Vzz holds 1.10 electrons, and the two across it 1.13 each on average; Sn2's valence shell holds 1.38 s and 3.38 p electrons, of which the p orbital along the axis of Vzz holds 1.12 electrons, and the two across it 1.13 each on average. These counts move charge from anions to cations, so they compare only between sites with like neighbours, and to about 0.03 electron. In our tests an imbalance of under 0.2 electron followed the gradient poorly. In a few test crystals an s electron was worth about +3.6 mm/s of shift, and a p electron −0.4.", "The remaining notes are on the crystal's structure and ground state.", "The crystal's structure is within 0.1 Å of space group I4/mmm.", "The crystal's relaxation began in space group Fm-3m with 4 atoms in the primitive cell, and didn't keep that symmetry."]}, "run_times": {"this_property": ["r²SCAN single point with electric field gradients, with its SCF unconverged (16 atoms, 900 k-points, spin-polarised): 5.0 min on 16 vCPUs (AMD EPYC).", "r²SCAN single point with electric field gradients, 2 runs (16 atoms, spin-polarised): 3.0 min (900 k-points) and 5.6 min (432 k-points) on 16 vCPUs (AMD EPYC).", "r²SCAN single point, with its SCF unconverged (16 atoms, 1,024 k-points, spin-polarised): 10 min on 16 vCPUs (AMD EPYC).", "r²SCAN single point (16 atoms, 1,024 k-points, spin-polarised): 7.5 min on 32 vCPUs (AMD EPYC).", "Together these used 10 vCPU-hours."]}}